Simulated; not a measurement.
{"formula": "CrAu14Sn", "space_group": "Amm2", "property": "magnetic ground state among collinear orders", "method": {"name": "r²SCAN", "program": "dft", "known_error": "On metals of V to Ni other than oxides and halides in our tests, it told rightly whether a magnet has a net moment or is an antiferromagnet in 82 of 96, made strong magnets' net moments 14% too large on average, and gave moments to 13 of 22 that have no magnetic order. Its competing phases and elements may have used any of our builds. Put on one zero, their energies agreed within 0.13 meV per atom in nine of ten, but about one magnetic run in fifty ended in another state."}, "notes": ["The moments are spins alone, and a site's is that within a sphere whose radius is about 0.4 of its atom's shortest bond.", "A label such as Au5 counts that element's sites, in the structure's order.", "The values with spin–orbit coupling rest on a further run, with no atom moved and the spins started along c. All the others leave it out.", "r²SCAN puts the magnetic metals Cr, Fe and Co too low in energy beside many of their compounds, so one that has been made can seem unstable, most of all where that element is among its competing phases.", "Plain r²SCAN's moments in the antiferromagnetic metals that we tested were about right where the measured ones are large, but 1 to 2 μB too high where those are about 2 μB or less. Plain r²SCAN also gives moments, small or large, to many metals that have no magnetic order."], "caution": "Some of these results are doubtful; see the notes after them.", "values": {"magnetic_order": "antiferromagnetic", "kind_of_order_is_decided_in_this_method": true, "net_moment_μB_per_formula_unit": 0.0, "site_moments_μB": {"Cr": [3.86, -3.86], "Au5": [0.03, -0.03, 0.0]}, "with_spin_orbit": {"sizes_of_spin_moments_μB": {"Cr": 3.84}}, "without_it_on_the_same_k_points": {"sizes_of_spin_moments_μB": {"Cr": 3.86}}, "list_of_orders": [{"order": "the ground state's order (spins opposed in half of the Cr–Cr pairs at 5.79 Å and all at 9.62 Å)", "energy_meV_per_magnetic_atom": -5.8}, {"order": "spins opposed in 3/4 of the Cr–Cr pairs at 5.79 Å and none at 9.62 Å", "energy_meV_per_magnetic_atom": -0.1}, {"order": "parallel spins", "energy_meV_per_magnetic_atom": 0}, {"order": "spins opposed in half of the Cr–Cr pairs at 5.79 Å and none at 9.62 Å", "energy_meV_per_magnetic_atom": 7.1}, {"order": "spins opposed in all of the Cr–Cr pairs at 5.79 Å and none at 9.62 Å", "energy_meV_per_magnetic_atom": 39}]}, "structure": {"cell": {"a": 9.611, "b": 5.875, "c": 10.054}, "sites": [["Cr", "2a", 0, 0, 0], ["Au", "2b", 0.5, 0, 0.1562], ["Au", "2b", 0.5, 0, 0.6571], ["Au", "4c", 0.2471, 0, 0.8284], ["Au", "4c", 0.2544, 0, 0.326], ["Au", "4d", 0, 0.248, 0.251], ["Au", "4e", 0.5, 0.2489, 0.9073], ["Au", "8f", 0.2486, 0.2469, 0.0765], ["Sn", "2a", 0, 0, 0.5012]], "relaxed_in": "r²SCAN", "starting_structure": "a calculated one from the Alexandria database"}, "ground_state": {"method": "r²SCAN", "program": "dft", "energy_above_hull_meV_per_atom": 37}, "notes_on_the_results": {"notes": ["By their coarse meshes of k-points, the list's energies can be several meV off.", "Spins are opposed in half of the Cr–Cr pairs at 5.82 Å and in all at 5.88 Å. The spins form alternating (111) layers, 4.5 Å apart.", "This is the lowest state found from seven collinear starts. The list's distances and energies, per Cr, are from rougher runs with fewer k-points, on the structure relaxed from parallel spins. With the two compared states relaxed and with the full k-points, this state lies 22 meV per Cr below parallel spins. The list leaves out further states, from +13.5 up.", "By our own fit to the orders' energies, the couplings compete. So a non-collinear order, which this search leaves out, may be lower.", "In its magnetic order, a distortion strains the crystal by up to 0.4% and shifts atoms by up to 0.01 Å, which is averaged out in the structure that is given."]}}